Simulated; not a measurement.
{"formula": "YCoF6", "space_group": "C2", "property": "a calculation that gave no result", "of": {"calculation": "the phonons' Boltzmann equation", "settings": {"functional": "r2SCAN+U", "temperature": 300, "grain": 100}}, "method": {"name": "the phonons' Boltzmann equation, for the crystal as relaxed in r²SCAN+U (U = 2.3 eV on Co)", "program": "dft"}, "notes": ["The remaining notes are on the crystal's structure and ground state.", "In our tests on five chlorides and bromides, the gap in r²SCAN with a U was up to 1.5 eV too narrow. We have tested no fluoride, whose gap may be several eV too narrow.", "r²SCAN+U can choose the wrong magnetic order, or give one to a crystal that really has none.", "With a U, an order of the d orbitals can distort a crystal far more than it really does."], "caution": "Some of these results are doubtful; see the notes after them.", "structure": {"cell": {"a": 5.166, "b": 8.736, "c": 4.914, "beta": 90.02}, "sites": [["Y", "2a", 0, 0, 0], ["Co", "2b", 0, 0.3366, 0.5], ["F", "4c", 0.1414, 0.182, 0.7312], ["F", "4c", 0.1612, 0.4813, 0.7326], ["F", "4c", 0.199, 0.84, 0.7352]], "relaxed_in": "r²SCAN+U (U = 2.3 eV on Co)", "starting_structure": "a calculated one from the Alexandria database"}, "ground_state": {"method": "r²SCAN+U", "program": "dft", "energy_above_hull_meV_per_atom": 68, "magnetic_order": "antiferromagnetic"}, "notes_on_the_results": {"notes": ["Those differ slightly, which adds to the error of any difference between the runs, and can by itself fail a check.", "The conductivity isn't settled, since the fitted force constants miss the harmonic forces by 17.7%, where the limit is 15%. That is a failure of the fit, which in a magnet or a metal can come of the electrons changing their state as the atoms move.", "The remaining notes are on the crystal's structure and ground state.", "The crystal's relaxation began in space group P312 with 8 atoms in the primitive cell, and didn't keep that symmetry."]}, "run_times": {"this_calculation": ["Drawing of randomly displaced supercells: 2 s on 4 vCPUs (Intel Xeon).", "r²SCAN+U single point, 89 runs (spin-polarised): from 19 s (48 atoms, 6 k-points) to 3.5 min (64 atoms, 2×2×2 k-mesh) on 16 vCPUs (AMD EPYC), summing to 2.1 h.", "r²SCAN+U single point (64 atoms, 6 k-points, spin-polarised): 10 min on 16 vCPUs (AMD EPYC).", "PBEsol+U single point, 4 runs (16 atoms, spin-polarised): from 12 s (24 k-points, light settings) to 46 s (50 k-points) on 4 vCPUs (Intel Xeon), summing to 2.1 min.", "PBEsol+U search for the lowest filling of the orbitals, 2 runs (16 atoms, 12 k-points, spin-polarised, light settings): 17 s to 1.8 min each on 4 vCPUs (Intel Xeon).", "PBEsol+U relaxation, 2 runs (16 atoms, spin-polarised): 37 s (168 k-points, 2 steps) and 97 s (50 k-points, 21 steps) on 16 vCPUs (AMD EPYC).", "PBEsol+U single point with band energies, 2 runs (16 atoms, 168 k-points, spin-polarised): 34 s (bands at 38 k-points) and 43 s (bands at 133 k-points) on 16 vCPUs (AMD EPYC).", "PBEsol+U DFPT permittivity and Born charges with their ground state (16 atoms, 96 k-points, 192-point k-mesh for the field's response in a reduced basis, spin-polarised): 5.2 min on 16 vCPUs (AMD EPYC).", "phono3py, harmonic phonons, after a fit of force constants to given forces (8 atoms, 1,210 q-points): 81 s on 16 vCPUs (AMD EPYC).", "Together these used 40 vCPU-hours."]}}